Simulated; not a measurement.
{"formula": "La2Fe2B2C", "space_group": "C2/m", "property": "magnetic moments under pressure", "method": {"name": "r²SCAN, from cells of slightly less and more volume with the shape and atoms relaxed, at 0 K", "program": "dft", "known_error": "In our tests of r²SCAN on three strongly magnetic metals, the net moment's fall with pressure was within 12% of the measured one in two of them, but three times too small in YFe₂, and in 29 crystals whose d ln m/d ln V was 1 or more, another meta-GGA found no magnetic order in half, and typically differed by a factor of two in the rest."}, "notes": ["The remaining notes are on the crystal's structure and ground state.", "r²SCAN puts the magnetic metals Cr, Fe and Co too low in energy beside many of their compounds, so one that has been made can seem unstable, most of all where that element is among its competing phases.", "r²SCAN can give a metal moments that are too large, or that the real one lacks, and can choose the wrong order."], "structure": {"cell": {"a": 10.43, "b": 3.676, "c": 6.809, "beta": 124.35}, "sites": [["La", "4i", 0.4401, 0, 0.6849], ["Fe", "4i", 0.1971, 0, 0.0802], ["B", "4i", 0.2131, 0, 0.7987], ["C", "2a", 0, 0, 0]], "relaxed_in": "r²SCAN", "starting_structure": "a calculated one from the Alexandria database"}, "values": {"log_moment_slope_with_log_volume": 4.22, "hydrostatic_bulk_modulus_GPa": 91.6}, "ground_state": {"method": "r²SCAN", "program": "dft", "energy_above_hull_meV_per_atom": 106, "magnetic_order": "antiferromagnetic"}, "notes_on_the_results": {"notes": ["With 2% less and more volume (steps of 0.02 in ln V), and the shape and atoms relaxed, in the same magnetic order, the pressure changes by +1.93 and −1.74 GPa, which is a bulk modulus of 91.6 GPa. Each 1% of volume changes a by 0.25%, b by 0.27% and c by 0.33%, and the angles too.", "The integral of the spin density's size, which is 0.44 μB per atom, changes by −8.85% when squeezed and by +8.04% when stretched, so d ln m/d ln V is 4.22."]}, "run_times": {"this_property": ["r²SCAN relaxation in a fixed cell, 9 runs (14 atoms, 480 k-points, spin-polarised): from 37 s (3 steps) to 80 s (4 steps) on 16 vCPUs (AMD EPYC), summing to 8.9 min."]}}